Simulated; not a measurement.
{"formula": "Rb2PuSe3", "space_group": "C2/m", "property": "magnetic ordering temperature, exchange couplings and magnons", "method": {"name": "r²SCAN linear response, with a classical Monte Carlo", "program": "The DFT code and UppASD 6.0.2", "known_error": "Our tests had too few crystals with such spins to give its error."}, "notes": ["These values belong to the calculated collinear order, which may well not be the real one, and another order would have others.", "The spins are turned slightly, with all the electrons free to relax, and the energy is mapped on E = −Σ J e·e over pairs of unit vectors, so a positive J favours parallel spins.", "The response is on a k-mesh of 80 points, with 132 empty bands and a smearing of 0.05 eV.", "The Curie–Weiss temperature is much rougher than an ordering temperature, and can have the wrong sign where couplings compete.", "With the same couplings, quantum spins S would have mean-field and Curie–Weiss temperatures (S + 1)/S times as large as these classical ones.", "An element's sites are numbered as they come in the structure.", "The remaining notes are on the crystal's structure and ground state.", "A partly filled 5f shell has several states in r²SCAN, and a calculation can end in one that is up to 0.1 eV per atom above the lowest, with another gap and another ranking of the magnetic orders.", "r²SCAN puts the filled 5f levels of plutonium too high and the empty ones too low, so the real gap may be much wider than r²SCAN's.", "The ground state's two gaps alone don't show whether spin–orbit coupling has inverted the bands.", "With spin–orbit coupling a gap in r²SCAN+rVV10 is usually too narrow, unless the bands are inverted, so it needn't be nearer the real one than the gap without.", "r²SCAN+rVV10 can choose the wrong magnetic order, or give one to a crystal that really has none."], "caution": "Some of these results are doubtful; see the notes after them.", "structure": {"cell": {"a": 7.612, "b": 13.293, "c": 8.248, "beta": 108.5}, "sites": [["Rb", "2a", 0, 0, 0], ["Rb", "2d", 0, 0.5, 0.5], ["Rb", "4g", 0, 0.3498, 0], ["Pu", "4h", 0, 0.168, 0.5], ["Se", "4i", 0.1873, 0, 0.6964], ["Se", "8j", 0.2404, 0.191, 0.2964]], "relaxed_in": "r²SCAN+rVV10", "starting_structure": "a calculated one from the Alexandria database"}, "values": {"curie_temperature_K": null}, "ground_state": {"method": "r²SCAN+rVV10", "program": "dft", "energy_above_hull_meV_per_atom": 6, "magnetic_order": "ferromagnetic", "kind_of_order_is_decided_in_this_method": false}, "notes_on_the_results": {"notes": ["Because of the f moments of Pu, none of the figures below is given as a value.", "In this calculation it is an insulator. Its spins are Pu 4.00 μB, with what they induce around them. The moments on Se1 (0.11 μB) and Se2 (0.13 μB) count as induced, and not as spins. Spin–orbit coupling is left out, and the functional describes the f moments of Pu badly, so what follows may be far from the truth.", "The chief couplings in meV, each with the first atom's number of such neighbours: Pu–Pu +18.0 (2 at 4.39 Å), +11.4 (1 at 4.47 Å), +0.29 (4 at 7.66 Å), −0.07 (2 at 9.28 Å).", "All of one atom's couplings add up to: Pu +48.1 meV. The model fades them out between 7 and 14 Å, and each sum is of the faded ones, though the chief couplings are given whole.", "Cooled in UppASD, the model ends in another collinear order, 0.11 meV per spin below this order. That gain is 0.4% of the cooled state's energy. In that state the Pu–Pu pairs at 9.28 Å that are parallel in this order have a mean cosine of −1.00, and the Pu–Pu pairs at 10.33 Å that are parallel in this order have a mean cosine of −1.00.", "In a classical Monte Carlo (UppASD) the cooled state orders at 74 K, against 187 K in mean field. That state isn't the collinear order that was calculated. In one direction its order has next to no stiffness, since its layers or chains are hardly coupled or since couplings cancel, and a lone layer or chain of such spins never quite orders. So the Monte Carlo's figure is only an estimate: the temperature at which the order spreads across the finite sample that was simulated, or across one of its layers. Whether and where the real crystal orders would depend on its anisotropy and on quantum fluctuations, which are left out. The Curie–Weiss temperature is +186 K for these classical spins.", "The remaining notes are on the crystal's structure and ground state.", "The ground state's moments on plutonium are the spins alone, without the orbital moments that spin–orbit coupling brings. The real moments on plutonium, and their order, may be quite different, or they may vanish.", "The magnetic order is undecided, since the states that were compared may fill their orbitals differently."]}, "run_times": {"this_property": ["r²SCAN single point (12 atoms, 36 k-points, spin-polarised, light settings): 2.4 min on 4 vCPUs (Intel Xeon).", "r²SCAN single point with exchange couplings (12 atoms, 80 k-points, spin-polarised): 16 min on 16 vCPUs (Intel Xeon).", "UppASD, classical Heisenberg Monte Carlo temperature scan with the model's ground state (2 spins and 60 couplings per cell, supercells of some thousands of spins): 63 s on 16 vCPUs (AMD EPYC).", "Together these used 4.8 vCPU-hours."]}}